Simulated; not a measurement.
{"material": "amorphous SiO₂/largely crystalline HfO₂ with an oxide layer of 50% Hg and 50% Lu", "family": "dipole layers between amorphous silica and largely crystalline hafnia", "design": {"dopant": "Lu", "codopant": "Hg", "share": 50}, "added_cations_1e14_per_cm2": {"Hg": 3.63, "Lu": 3.63}, "method": "Learned potentials made this structure. NEP89 quenched the two films, and PET-MAD relaxed them, and then, with every mass set to 25 u, melted the middle of the stack at 5000 K, held it at 3200 K for 4.5 ps, cooled it to 1400 K in 9 ps and then to 100 K, and relaxed it. r²SCAN at 500 eV (PAW, Γ point, dipole correction) then relaxed it for up to 12 steps, towards 0.12 eV/Å. Atoms tagged 0 stayed where the potentials put them, and those tagged 2 moved as one body. The undoped stacks' and crystalline oxides' values were calculated beforehand in the DFT code, with the same PAW files. A threshold shift is the vacuum step of a blank, which is the same stack with a layer of HfO₂, less this stack's.", "check_against_measurements": "This method missed its check: for six elements, differences between mean shifts were 0.32 V off, where 0.25 was allowed and predicting no change gives 0.44. That supports a large change's direction, and not its size. The other quantities are unchecked. No measured shift was compared for Hg. No measured shift was compared for Lu.", "limits": "There is no silicon channel, gate metal or fixed charge, and the layer was put at the interface by hand. The potentials have no explicit long-range electrostatics. PET-MAD's energies favour large dipoles more than r²SCAN's do, so it probably exaggerates differences between layers. The slab's free faces can set its gap. The melt's height is fixed by an assumed volume for each oxide, which the added thickness mostly repeats.", "note": "This is one small glass. Its step scatters from glass to glass by 0.6 to 1.2 V, depending on the layer, so only the mean of many is a prediction. A state's shares are as the DFT code divides it among the atoms, and another division would give other shares.", "zero_of_the_shifts": "The blank only adds HfO₂ to HfO₂, which should shift nothing, yet its vacuum step lies 0.26 ± 0.05 V from that of the stack with no layer, for an unknown cause. So the zero of these shifts is unsure by about that much, and those from the blank were mostly more negative than the measured ones.", "r2SCAN": {"vacuum_step_hafnia_less_silica_eV": -2.126, "slab_gap_eV": 1.052, "highest_filled_state_shares": {"O": 0.82, "Si": 0.04, "Hf": 0.01, "Hg": 0.13, "Lu": 0.01}, "lowest_empty_state_shares": {"O": 0.39, "Si": 0.0, "Hf": 0.04, "Hg": 0.56, "Lu": 0.01}, "threshold_shift_V": 0.774, "largest_force_left_eV_per_angstrom": 1.171, "dopants": {"Hg": {"effective_coordination_number": 2.56, "oxygen_bond_angstrom": 2.084, "share_of_its_oxygens_on_Si": 0.36, "share_of_its_oxygens_on_Hf": 0.55}, "Lu": {"effective_coordination_number": 5.13, "oxygen_bond_angstrom": 2.174, "share_of_its_oxygens_on_Si": 0.28, "share_of_its_oxygens_on_Hf": 0.67}}, "Si_O_Si_bridges": 44, "oxygens_on_one_Si": 8, "O_O_bonds": 0}, "structure_from_the_learned_potentials": {"cell_angstrom": [10.5, 10.5, 29.0], "elements": "O O O O Si O O Si O Si O Si O O O O O Si Si O O Si Si Si O Si O O O Si O O O Si Si O O O Si O Si O O Si O Si O O Si O O O O O Si O O O O O O Si O Si Si O O O Si O O Si O O Hf O O O O O Hf O Hf Hf O O O Hf Hf O Hf Hf O O Hf Hf O O O O O O O O O Hf O O Hf Hf O O O O O O O Hf O O O Hf Hf Hf O Hf Hf O O O Hf O O O Hf O O O Hf O Hf O Hf O Hg O O Hg O Lu O Lu Hg O O O O O Lu Hg Lu O", "tags": "111010101100111010101010011111110101000001110000000000011001110011110001112212122212112122222111111122121221212212112121112111222212211221112122111111111111111111", "positions_angstrom": [[2.714, 5.718, 11.554], [7.859, 8.256, 9.808], [6.742, 9.679, 11.698], [5.884, 2.443, 5.56], [9.925, 2.42, 10.636], [0.564, 1.267, 5.475], [4.16, 0.055, 11.922], [8.22, 1.629, 8.36], [8.869, 6.018, 9.332], [3.962, 5.343, 10.512], [4.979, 0.571, 7.326], [3.121, 4.092, 7.743], [6.267, 5.372, 13.392], [0.511, 9.277, 9.741], [1.266, 8.014, 11.961], [8.508, 2.124, 5.321], [9.414, 9.373, 11.741], [9.2, 8.319, 5.938], [1.561, 8.292, 9.031], [8.0, 7.351, 5.332], [5.693, 1.108, 9.773], [5.835, 0.018, 8.579], [7.961, 8.658, 11.395], [1.862, 1.843, 8.838], [3.276, 1.653, 5.692], [4.387, 7.896, 9.082], [8.39, 2.008, 9.939], [3.254, 4.9, 9.114], [10.456, 5.856, 11.606], [1.359, 6.562, 11.233], [10.032, 3.914, 10.005], [1.321, 6.801, 9.619], [7.012, 6.582, 7.609], [9.336, 5.198, 10.634], [3.934, 6.487, 6.23], [3.06, 8.737, 9.466], [9.583, 1.3, 7.557], [5.411, 6.386, 5.536], [4.66, 1.943, 6.51], [0.157, 7.94, 5.288], [6.974, 6.236, 6.007], [1.479, 0.058, 11.821], [2.971, 1.521, 9.989], [5.633, 10.464, 12.616], [1.915, 0.639, 7.746], [9.534, 1.0, 5.954], [1.792, 3.168, 7.875], [2.84, 7.321, 5.371], [8.152, 7.243, 8.569], [7.395, 0.229, 8.172], [2.162, 9.77, 5.485], [4.149, 7.168, 7.672], [7.429, 4.682, 5.689], [3.195, 5.057, 6.455], [1.643, 8.293, 5.868], [2.77, 2.252, 12.495], [4.723, 6.78, 10.198], [9.048, 9.944, 5.686], [7.467, 2.858, 7.602], [7.813, 7.346, 12.317], [4.984, 4.218, 10.945], [7.764, 5.839, 12.958], [4.41, 3.12, 7.599], [1.981, 0.748, 6.1], [2.83, 0.963, 11.56], [0.506, 1.668, 9.71], [5.545, 8.98, 8.871], [9.876, 2.278, 12.184], [7.337, 3.072, 5.994], [9.196, 7.953, 7.54], [1.437, 8.235, 7.465], [0.509, 9.353, 11.374], [7.363, 0.627, 16.26], [0.432, 8.601, 20.039], [2.177, 0.541, 23.284], [0.424, 6.94, 23.708], [7.509, 3.313, 20.03], [2.18, 9.788, 21.7], [6.985, 7.845, 16.316], [5.678, 9.795, 21.696], [9.176, 0.542, 23.282], [5.677, 7.268, 21.897], [9.185, 10.012, 19.497], [5.677, 0.545, 23.28], [7.409, 5.82, 19.805], [5.44, 6.15, 18.396], [5.677, 2.018, 21.89], [6.105, 9.696, 16.012], [7.428, 8.382, 22.18], [7.428, 4.499, 23.653], [5.677, 5.794, 23.285], [0.429, 3.127, 22.182], [3.928, 4.499, 23.656], [5.724, 2.895, 18.132], [7.336, 7.349, 18.277], [7.672, 2.032, 17.696], [0.327, 5.873, 19.616], [3.929, 3.782, 20.078], [5.546, 8.866, 18.002], [6.176, 1.556, 12.696], [0.427, 4.497, 23.653], [9.178, 7.263, 21.887], [9.315, 0.827, 17.949], [7.43, 6.942, 23.707], [7.377, 8.613, 20.017], [7.428, 3.132, 22.179], [2.177, 7.26, 21.894], [9.178, 8.538, 18.12], [3.926, 8.38, 22.184], [9.086, 4.731, 19.531], [7.428, 9.75, 23.655], [0.426, 9.747, 23.65], [0.394, 3.369, 20.094], [2.177, 2.01, 21.892], [7.23, 0.608, 19.271], [3.9, 8.54, 20.013], [3.925, 6.94, 23.712], [5.812, 4.434, 19.516], [9.178, 2.013, 21.892], [0.648, 6.226, 16.571], [3.997, 0.686, 19.535], [2.041, 4.598, 19.662], [3.927, 3.131, 22.182], [3.903, 7.51, 18.048], [8.793, 5.633, 14.141], [2.172, 10.035, 19.453], [2.177, 5.791, 23.285], [5.677, 4.546, 21.698], [3.927, 1.69, 23.708], [3.929, 9.749, 23.657], [3.857, 1.986, 17.477], [7.426, 1.692, 23.705], [9.175, 9.791, 21.697], [0.464, 0.578, 19.868], [5.596, 10.044, 19.648], [9.178, 4.54, 21.696], [0.427, 1.689, 23.711], [2.107, 3.478, 18.032], [0.341, 7.326, 18.207], [2.08, 8.559, 17.997], [9.177, 5.793, 23.279], [9.24, 3.457, 17.951], [0.428, 8.377, 22.179], [2.18, 4.539, 21.7], [6.871, 2.501, 14.408], [8.054, 4.843, 11.605], [4.659, 0.44, 16.618], [5.218, 6.196, 14.871], [5.635, 9.782, 14.066], [9.413, 4.893, 15.983], [8.873, 6.045, 17.823], [2.375, 4.876, 16.393], [1.342, 2.849, 13.795], [2.66, 6.012, 18.446], [2.134, 0.843, 17.838], [3.736, 3.27, 16.005], [7.729, 3.339, 15.99], [3.762, 6.789, 16.128], [0.466, 2.051, 18.326], [0.112, 9.319, 15.258], [6.332, 2.681, 10.897], [0.671, 3.752, 15.477]]}, "structure_after_r2SCAN": {"cell_angstrom": [10.5, 10.5, 29.0], "elements": "O O O O Si O O Si O Si O Si O O O O O Si Si O O Si Si Si O Si O O O Si O O O Si Si O O O Si O Si O O Si O Si O O Si O O O O O Si O O O O O O Si O Si Si O O O Si O O Si O O Hf O O O O O Hf O Hf Hf O O O Hf Hf O Hf Hf O O Hf Hf O O O O O O O O O Hf O O Hf Hf O O O O O O O Hf O O O Hf Hf Hf O Hf Hf O O O Hf O O O Hf O O O Hf O Hf O Hf O Hg O O Hg O Lu O Lu Hg O O O O O Lu Hg Lu O", "tags": "111010101100111010101010011111110101000001110000000000011001110011110001112212122212112122222111111122121221212212112121112111222212211221112122111111111111111111", "positions_angstrom": [[2.646, 5.722, 11.554], [7.876, 8.257, 9.794], [6.771, 9.786, 11.557], [5.884, 2.443, 5.56], [9.92, 2.407, 10.638], [0.564, 1.267, 5.475], [4.074, -0.003, 11.707], [8.22, 1.629, 8.36], [8.876, 6.005, 9.303], [3.899, 5.364, 10.507], [4.979, 0.571, 7.326], [3.121, 4.092, 7.743], [6.098, 5.425, 13.222], [0.472, 9.285, 9.736], [1.254, 8.041, 11.946], [8.508, 2.124, 5.321], [9.396, 9.35, 11.782], [9.2, 8.319, 5.938], [1.53, 8.305, 9.025], [8.0, 7.351, 5.332], [5.682, 1.112, 9.764], [5.835, 0.018, 8.579], [7.943, 8.693, 11.356], [1.862, 1.843, 8.838], [3.276, 1.653, 5.692], [4.357, 7.906, 9.079], [8.402, 2.02, 9.93], [3.226, 4.917, 9.104], [10.38, 5.923, 11.611], [1.306, 6.588, 11.222], [10.051, 3.923, 10.082], [1.271, 6.816, 9.615], [7.012, 6.582, 7.609], [9.312, 5.215, 10.624], [3.934, 6.487, 6.23], [3.027, 8.743, 9.463], [9.583, 1.3, 7.557], [5.411, 6.386, 5.536], [4.66, 1.943, 6.51], [0.157, 7.94, 5.288], [6.974, 6.236, 6.007], [1.423, 0.095, 11.802], [2.961, 1.584, 9.979], [5.55, 10.52, 12.341], [1.915, 0.639, 7.746], [9.534, 1.0, 5.954], [1.792, 3.168, 7.875], [2.84, 7.321, 5.371], [8.152, 7.243, 8.569], [7.395, 0.229, 8.172], [2.162, 9.77, 5.485], [4.149, 7.168, 7.672], [7.429, 4.682, 5.689], [3.195, 5.057, 6.455], [1.643, 8.293, 5.868], [2.755, 2.206, 12.523], [4.673, 6.794, 10.212], [9.048, 9.944, 5.686], [7.467, 2.858, 7.602], [7.674, 7.419, 12.304], [4.889, 4.228, 10.975], [7.595, 5.88, 12.835], [4.41, 3.12, 7.599], [1.981, 0.748, 6.1], [2.783, 0.976, 11.508], [0.504, 1.665, 9.718], [5.528, 8.986, 8.899], [9.856, 2.228, 12.198], [7.337, 3.072, 5.994], [9.196, 7.953, 7.54], [1.437, 8.235, 7.465], [0.485, 9.367, 11.362], [6.774, 0.662, 15.991], [0.181, 8.505, 19.7], [1.906, 0.442, 22.945], [0.153, 6.84, 23.37], [7.228, 3.204, 19.612], [1.909, 9.688, 21.361], [6.918, 8.031, 15.993], [5.406, 9.696, 21.358], [8.905, 0.443, 22.943], [5.406, 7.169, 21.558], [8.96, 9.973, 19.178], [5.406, 0.446, 22.942], [7.137, 5.744, 19.509], [5.205, 6.083, 18.036], [5.406, 1.919, 21.552], [5.508, 9.708, 15.717], [7.157, 8.282, 21.841], [7.156, 4.4, 23.314], [5.406, 5.695, 22.946], [0.157, 3.028, 21.843], [3.657, 4.399, 23.318], [5.429, 2.819, 17.825], [7.065, 7.247, 17.998], [7.337, 2.087, 17.493], [0.067, 5.748, 19.346], [3.665, 3.681, 19.714], [5.214, 8.797, 17.657], [5.998, 1.63, 12.481], [0.156, 4.398, 23.315], [8.906, 7.164, 21.549], [9.076, 0.674, 17.348], [7.159, 6.842, 23.368], [7.144, 8.511, 19.636], [7.157, 3.032, 21.841], [1.906, 7.161, 21.555], [9.015, 8.494, 17.754], [3.655, 8.28, 21.845], [8.833, 4.654, 19.255], [7.156, 9.65, 23.316], [0.154, 9.648, 23.312], [0.132, 3.26, 19.74], [1.906, 1.911, 21.554], [7.029, 0.484, 18.914], [3.644, 8.481, 19.673], [3.654, 6.841, 23.373], [5.525, 4.381, 19.197], [8.907, 1.914, 21.554], [0.403, 6.184, 16.241], [3.777, 0.642, 19.199], [1.763, 4.479, 19.345], [3.655, 3.032, 21.843], [3.6, 7.44, 17.769], [8.629, 5.615, 13.993], [1.879, 9.973, 19.133], [1.906, 5.692, 22.947], [5.405, 4.447, 21.36], [3.655, 1.591, 23.369], [3.657, 9.649, 23.318], [3.547, 2.01, 17.222], [7.155, 1.593, 23.367], [8.904, 9.692, 21.358], [0.121, 0.529, 19.465], [5.334, 9.964, 19.325], [8.907, 4.441, 21.357], [0.156, 1.589, 23.373], [1.874, 3.379, 17.694], [0.146, 7.197, 17.958], [1.81, 8.5, 17.686], [8.906, 5.694, 22.941], [8.951, 3.371, 17.693], [0.157, 8.277, 21.84], [1.908, 4.44, 21.362], [6.571, 2.568, 14.184], [7.949, 4.891, 11.503], [4.124, 0.456, 16.184], [4.906, 6.19, 14.574], [5.457, 9.767, 13.755], [9.184, 4.768, 15.758], [8.635, 6.008, 17.552], [2.087, 4.855, 16.075], [1.22, 2.716, 13.736], [2.351, 5.938, 18.129], [1.866, 0.762, 17.554], [3.53, 3.355, 15.7], [7.364, 3.356, 15.808], [3.488, 6.813, 15.834], [0.192, 2.013, 17.874], [-1.949, 9.569, 15.793], [6.306, 2.801, 10.712], [0.367, 3.45, 15.436]]}, "run_times": ["melt and quench of 2 cells with the learned potential PET-MAD, 64 runs (162 atoms): 2,402 to 5,779 s each on 4 vCPUs (AMD EPYC, Intel Xeon).", "r²SCAN relaxation, 122 runs (162 atoms): 155 to 1,559 s each on 16 vCPUs (AMD EPYC, Intel Xeon).", "HSE06 single point, 3 runs (162 atoms): 502 to 911 s each on 16 vCPUs (AMD EPYC, Intel Xeon)."]}